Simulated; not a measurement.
{"property": "hyperfine couplings of a paramagnetic defect, as ESR and ENDOR would see them", "host": "β-Ga₂O₃", "formula": "Ga2O3", "defect": "Hg on a site of Ga", "symbol": "Hg_Ga", "charge": 1, "spin_S": "1", "lies_on": "site 2 of Ga's 2 kinds (6 O at a mean 2.00 Å in the crystal)", "method": "Every coupling is calculated by DFT, and not measured, in the plane-wave PAW program VASP 6.6.1 (a patched build), with the tensors as in Szász, Hornos, Marsman and Gali (Phys. Rev. B 88, 075202). Each is under its method's name: the screened hybrid HSE06; DD-PBE0, an unscreened hybrid with a share of 1/ε∞ = 0.265 of exact exchange (with ε∞ from r²SCAN in our DFT code); the meta-GGA r²SCAN; or the GGA PBEsol. With less exact exchange a trapped carrier tends to spread further. The cell has 170 sites, on r²SCAN's lattice from our DFT code, with the Γ point alone, a cutoff of 405 eV and the PAW files Ga_d_GW, Hg and O. The starting structure and the spin came from an earlier search over sites, shapes and spins, in r²SCAN and HSE06 in our DFT code. HSE06 relaxed it at that spin, aiming at forces under 0.05 eV/Å. Each method was then made self-consistent at that one structure and spin, from HSE06's orbitals. The contact term includes VASP's perturbative term for the core's polarisation at O, which VASP finds with a GGA's potential in every method. It leaves out the frozen core's polarisation at Ga and Hg. No zero-field splitting is given, since this method can't give one for spins on heavier atoms or on separate anions. The calculation is scalar-relativistic, with no spin–orbit coupling, and so has no g shift and no orbital term. It has no vibrations either. Nuclear spins, moments and abundances are from EasySpin's table, after Stone (IAEA INDC(NDS)-0658 and 0650).", "lab_check": "For nuclei other than transition-metal guests' own, the method passed its check against 73 measured couplings of 45 centres: HSE06's median error in a coupling's size was 7%, with 65 within 30%. DD-PBE0's was 7%, r²SCAN's 10% and PBEsol's 19%. HSE06's median error in 16 measured quadrupole couplings' sizes was 8%, and 58 of 71 centres had the point group of their source's model. Signs weren't checked, and many of the measured values were read from abstracts or from others' tables. Another 8 measured centres have no finished calculation.", "known_error": "In tests in HSE06 on a few centres, the largest coupling of the atom with the most spin changed by up to 7% in a cell twice as large (5 centres, in SiC, AlN, Si₃N₄ and HfO₂), by up to 3% with a higher cutoff and finer grids (9 centres), and by under 1% when relaxed further (10). In the first two of those tests, weaker couplings changed by up to 11% and 6%. All of those were at the Γ point. For five more centres in smaller cells of InGaZnO₄, In₂O₃ and ZnO, three of them at a mean-value point, the higher cutoff and finer grids changed none by over 4%. In narrower gaps the spin reaches further, and the errors are larger: for Se⁺ in Si, in PBEsol, 512 sites on a mesh changed the nearest Si's coupling by about 20%, and a weaker one by over a factor of two. Each PAW file was tested on a few small radicals or free ions, against all-electron X2C in PySCF in the same functional, with the coupling's operator by our own code. Each isotope below has VASP's error in a for the worst test with s-like spin, and for the worst with pure p or d spin, whose a comes from polarisation alone, where there was such a test. Those errors are percentages of the all-electron HSE06 value, and a positive one lies on the side away from zero. With p or d spin, much of r²SCAN's and PBEsol's difference from HSE06 in a is this error in the core's treatment, so b and the atoms' spins compare the functionals more fairly. The field gradients weren't tested in that way. Quadrupole couplings of B, Zn, Ga, Ge and In may be somewhat off. Searching 47 defects again, with three times the random moves, found a state that was over 0.1 eV lower at 5 of their 154 stable charges (3%), all in oxides.", "definitions": "Couplings are for H = S·A·I, with the state's whole spin S, and include the sign of the isotope's magnetic moment. The isotropic part a is the contact term. The axial part b is half of the dipolar principal value of largest size, so an axial tensor has a + 2b along its axis and a − b across it. At g = 2, 28.0 MHz splits a line by 1 mT. Vzz is the electric field gradient's principal value of largest size, and η is |Vxx − Vyy|/|Vzz|. In the methods other than HSE06, b and Vzz are from the principal values whose axes lie nearest to HSE06's. An atom's spin is the net spin, in electrons, of all the space that is nearer to it than to any other atom, so a vacancy's is shared among its neighbours. The parts by angular momentum are those within its PAW sphere, which misses much of a diffuse orbital and can take in some of a neighbour's. Places are in Å from the defect's middle. They and the axes are in the Cartesian frame of the primitive cell below. A small v is a vacancy.", "notes": ["The a of Hg is rough here, as it leaves out the core's polarisation. VASP's term for that is 28% of it in HSE06, 28% of it in DD-PBE0, 37% of it in r²SCAN and 65% of it in PBEsol."], "structure_in_HSE06": {"in_words": "One Hg lies on a 6-fold site of Ga, with 6 O at 2.09 to 2.20 Å.", "atoms_as_element_x_y_z_spin": ["Hg 0.00 0.00 0.00 0.41", "O -2.05 0.00 -0.42 0.17", "O 2.02 0.00 0.70 0.27", "O 0.45 -1.69 -1.25 0.33", "O 0.45 1.69 -1.25 0.33", "O -0.13 -1.65 1.46 0.19", "O -0.13 1.65 1.46 0.19"]}, "spin_on_all_atoms_by_element": {"HSE06": {"Ga": -0.01, "Hg": 0.41, "O": 1.6}, "DD-PBE0": {"Ga": -0.01, "Hg": 0.41, "O": 1.6}, "r²SCAN": {"Ga": -0.01, "Hg": 0.41, "O": 1.6}, "PBEsol": {"Ga": 0.01, "Hg": 0.41, "O": 1.58}}, "isotopes": {"¹⁹⁹Hg": {"I": "1/2", "γ/2π_MHz/T": 7.712, "natural_abundance_percent": 16.87, "tests_on_radicals": {"with s-like spin": {"all_electron_a_in_HSE06_MHz": 6331, "VASP's_error_percent": {"HSE06": 7, "r²SCAN": 8, "PBEsol": 13}}, "VASP's_error_in_b_in_HSE06_percent": 9}}, "¹⁷O": {"I": "5/2", "γ/2π_MHz/T": -5.774, "Q_barn": -0.0256, "natural_abundance_percent": 0.038, "tests_on_radicals": {"with s-like spin": {"all_electron_a_in_HSE06_MHz": -275, "VASP's_error_percent": {"HSE06": 3, "r²SCAN": 15, "PBEsol": 6}}, "with pure p spin": {"all_electron_a_in_HSE06_MHz": -58.8, "VASP's_error_percent": {"HSE06": 5, "r²SCAN": 69, "PBEsol": 19}}, "VASP's_error_in_b_in_HSE06_percent": 2}}, "⁶⁹Ga": {"I": "3/2", "γ/2π_MHz/T": 10.248, "Q_barn": 0.171, "natural_abundance_percent": 60.108, "tests_on_radicals": {"with s-like spin": {"all_electron_a_in_HSE06_MHz": 1783, "VASP's_error_percent": {"HSE06": -1, "r²SCAN": -3, "PBEsol": 0}}, "with pure p spin": {"all_electron_a_in_HSE06_MHz": -310, "VASP's_error_percent": {"HSE06": 22, "r²SCAN": 31, "PBEsol": 5}}, "VASP's_error_in_b_in_HSE06_percent": -2}}}, "about_the_shells": "No symmetry was imposed on the runs. The approximate point group has those of the crystal's operations that keep the nearby atoms within 0.07 Å (0.2 Å in a flexible network, if its bonds match), and the main spins and their couplings within 15%, in HSE06 or on a mesh if one was run. Spins and tensors are averaged over it, since the supercell and its k-point often have less symmetry than the defect. Where they split like nuclei by more than that, the group found is too low. A shell is the nuclei of one element that lie about as far from the defect's middle and whose principal values match within about 5% of the largest, by symmetry or by chance. Its values are their mean, and its place, neighbours and axis are those of one of them. Only the defect's own atoms, those with the most spin and the most strongly coupled are given, and none that lies nearly as close to the defect's image in the next cell. The values are for one frozen structure, whose spin can be gathered on fewer atoms than ESR finds. A real centre that hops or tunnels between like distortions shows their average, and one on another of the host's sites may differ.", "approximate_point_group": "Cs", "shells": [{"nucleus": "¹⁹⁹Hg", "count": 1, "role": "the defect's own and the one with the most spin in HSE06", "place_Å": "0.00 0.00 0.00", "neighbours": "6 O at 2.09 to 2.20 Å", "spin_on_each_atom": {"HSE06": 0.41, "DD-PBE0": 0.413, "r²SCAN": 0.413, "PBEsol": 0.412}, "spin_in_its_sphere_in_HSE06": {"s": -0.049, "p": -0.04, "d": 0.469}, "isotropic_a_MHz": {"HSE06": -1707, "DD-PBE0": -1751, "r²SCAN": -1218, "PBEsol": -653}, "axial_b_MHz": {"HSE06": -17.9, "DD-PBE0": -18.2, "r²SCAN": -16.6, "PBEsol": -16.3}, "principal_values_in_HSE06_MHz": [-1743, -1692, -1686], "axis_of_b_in_HSE06": "-0.33 0.00 0.94"}, {"nucleus": "¹⁷O", "count": 2, "place_Å": "0.45 -1.69 -1.25", "from_the_nearest_atom_with_the_most_spin_Å": 2.15, "neighbours": "2 Ga at 1.86 to 1.97 Å and 1 Hg at 2.15 Å", "spin_on_each_atom": {"HSE06": 0.328, "DD-PBE0": 0.333, "r²SCAN": 0.297, "PBEsol": 0.27}, "spin_in_its_sphere_in_HSE06": {"s": 0.008, "p": 0.288}, "isotropic_a_MHz": {"HSE06": -23.0, "DD-PBE0": -23.3, "r²SCAN": -29.8, "PBEsol": -16.0}, "core's_part_of_a_in_HSE06_MHz": 23.5, "axial_b_MHz": {"HSE06": -27.7, "DD-PBE0": -28.1, "r²SCAN": -24.8, "PBEsol": -21.7}, "principal_values_in_HSE06_MHz": [-78.3, 4.96, 4.49], "axis_of_b_in_HSE06": "-0.33 0.83 0.46", "quadrupole_coupling_eQVzz/h_MHz": {"HSE06": 7.72, "DD-PBE0": 7.76, "r²SCAN": 7.19, "PBEsol": 6.95}, "η_in_HSE06": 0.88}, {"nucleus": "¹⁷O", "count": 1, "place_Å": "2.02 0.00 0.70", "from_the_nearest_atom_with_the_most_spin_Å": 2.14, "neighbours": "3 Ga at 1.89 to 2.13 Å and 1 Hg at 2.14 Å", "spin_on_each_atom": {"HSE06": 0.271, "DD-PBE0": 0.273, "r²SCAN": 0.252, "PBEsol": 0.237}, "spin_in_its_sphere_in_HSE06": {"s": 0.008, "p": 0.241}, "isotropic_a_MHz": {"HSE06": -24.3, "DD-PBE0": -24.7, "r²SCAN": -29.1, "PBEsol": -17.4}, "core's_part_of_a_in_HSE06_MHz": 19.9, "axial_b_MHz": {"HSE06": -23.3, "DD-PBE0": -23.5, "r²SCAN": -21.4, "PBEsol": -19.4}, "principal_values_in_HSE06_MHz": [-70.9, -1.1, -1.03], "axis_of_b_in_HSE06": "0.89 0.00 0.46", "quadrupole_coupling_eQVzz/h_MHz": {"HSE06": -4.59, "DD-PBE0": -4.64, "r²SCAN": -4.02, "PBEsol": -3.63}, "η_in_HSE06": 0.75}, {"nucleus": "¹⁷O", "count": 1, "place_Å": "-2.05 0.00 -0.42", "from_the_nearest_atom_with_the_most_spin_Å": 2.09, "neighbours": "2 Ga at 1.83 Å and 1 Hg at 2.09 Å", "spin_on_each_atom": {"HSE06": 0.165, "DD-PBE0": 0.164, "r²SCAN": 0.166, "PBEsol": 0.161}, "spin_in_its_sphere_in_HSE06": {"s": 0.009, "p": 0.146}, "isotropic_a_MHz": {"HSE06": -33.6, "DD-PBE0": -34.0, "r²SCAN": -36.7, "PBEsol": -29.8}, "core's_part_of_a_in_HSE06_MHz": 11.6, "axial_b_MHz": {"HSE06": -14.3, "DD-PBE0": -14.3, "r²SCAN": -14.2, "PBEsol": -13.1}, "principal_values_in_HSE06_MHz": [-62.3, -19.5, -19.0], "axis_of_b_in_HSE06": "0.99 0.00 0.12", "quadrupole_coupling_eQVzz/h_MHz": {"HSE06": 8.6, "DD-PBE0": 8.57, "r²SCAN": 8.44, "PBEsol": 8.43}, "η_in_HSE06": 0.53}, {"nucleus": "¹⁷O", "count": 2, "place_Å": "-0.13 1.65 1.46", "from_the_nearest_atom_with_the_most_spin_Å": 2.2, "neighbours": "3 Ga at 1.89 to 2.08 Å and 1 Hg at 2.20 Å", "spin_on_each_atom": {"HSE06": 0.192, "DD-PBE0": 0.189, "r²SCAN": 0.196, "PBEsol": 0.192}, "spin_in_its_sphere_in_HSE06": {"s": 0.007, "p": 0.172}, "isotropic_a_MHz": {"HSE06": -21.6, "DD-PBE0": -21.9, "r²SCAN": -25.4, "PBEsol": -16.7}, "core's_part_of_a_in_HSE06_MHz": 14.2, "axial_b_MHz": {"HSE06": -16.8, "DD-PBE0": -16.7, "r²SCAN": -16.8, "PBEsol": -15.8}, "principal_values_in_HSE06_MHz": [-55.1, -4.88, -4.81], "axis_of_b_in_HSE06": "0.08 0.79 0.61", "quadrupole_coupling_eQVzz/h_MHz": {"HSE06": -3.11, "DD-PBE0": -3.09, "r²SCAN": -3.02, "PBEsol": -2.89}, "η_in_HSE06": 0.71}, {"nucleus": "⁶⁹Ga", "count": 2, "place_Å": "0.02 -3.14 0.01", "from_the_nearest_atom_with_the_most_spin_Å": 3.14, "neighbours": "6 O at 1.92 to 2.08 Å", "spin_on_each_atom": {"HSE06": -0.004, "DD-PBE0": -0.004, "r²SCAN": -0.003, "PBEsol": -0.002}, "spin_in_its_sphere_in_HSE06": {"s": -0.003, "p": -0.003, "d": 0.001}, "isotropic_a_MHz": {"HSE06": -24.9, "DD-PBE0": -25.1, "r²SCAN": -24.6, "PBEsol": -20.1}, "axial_b_MHz": {"HSE06": 0.29, "DD-PBE0": 0.29, "r²SCAN": 0.26, "PBEsol": 0.35}, "principal_values_in_HSE06_MHz": [-25.4, -25.1, -24.4], "axis_of_b_in_HSE06": "0.31 0.68 -0.67", "quadrupole_coupling_eQVzz/h_MHz": {"HSE06": 5.65, "DD-PBE0": 5.72, "r²SCAN": 5.16, "PBEsol": 5.04}, "η_in_HSE06": 0.13}, {"nucleus": "⁶⁹Ga", "count": 2, "place_Å": "-0.11 -1.54 -3.01", "from_the_nearest_atom_with_the_most_spin_Å": 3.39, "neighbours": "4 O at 1.82 to 1.86 Å", "spin_on_each_atom": {"HSE06": 0.0, "DD-PBE0": 0.0, "r²SCAN": 0.0, "PBEsol": 0.001}, "spin_in_its_sphere_in_HSE06": {"s": -0.002, "p": -0.002, "d": 0.004}, "isotropic_a_MHz": {"HSE06": -19.2, "DD-PBE0": -19.4, "r²SCAN": -19.3, "PBEsol": -13.7}, "axial_b_MHz": {"HSE06": 0.95, "DD-PBE0": 0.95, "r²SCAN": 0.92, "PBEsol": 0.98}, "principal_values_in_HSE06_MHz": [-20.4, -19.9, -17.3], "axis_of_b_in_HSE06": "0.56 -0.51 0.65", "quadrupole_coupling_eQVzz/h_MHz": {"HSE06": 15.4, "DD-PBE0": 15.4, "r²SCAN": 14.7, "PBEsol": 14.6}, "η_in_HSE06": 0.34}, {"nucleus": "⁶⁹Ga", "count": 2, "place_Å": "1.79 1.56 2.13", "from_the_nearest_atom_with_the_most_spin_Å": 3.19, "neighbours": "6 O at 1.91 to 2.13 Å", "spin_on_each_atom": {"HSE06": -0.004, "DD-PBE0": -0.004, "r²SCAN": -0.004, "PBEsol": -0.003}, "spin_in_its_sphere_in_HSE06": {"s": -0.002, "p": -0.003}, "isotropic_a_MHz": {"HSE06": -18.1, "DD-PBE0": -18.1, "r²SCAN": -18.7, "PBEsol": -16.3}, "axial_b_MHz": {"HSE06": -0.09, "DD-PBE0": -0.09, "r²SCAN": -0.09, "PBEsol": -0.14}, "principal_values_in_HSE06_MHz": [-18.3, -18.1, -17.9], "axis_of_b_in_HSE06": "-0.46 -0.19 0.87", "quadrupole_coupling_eQVzz/h_MHz": {"HSE06": 13.7, "DD-PBE0": 13.8, "r²SCAN": 13.1, "PBEsol": 12.9}, "η_in_HSE06": 0.33}], "agreement_between_methods": {"about": "Each is against HSE06. The overlap is 1 − Σ|s − s′|/Σ(|s| + |s′|) over all atoms, and is 1 where their spins are the same. The counts and the mean are over the shells above that have a principal value of 5 MHz or more in HSE06, and the mean is of the changes' sizes, in the principal value whose axis lies nearest to that of HSE06's largest. DD-PBE0 has nearly HSE06's share of exact exchange in this host, so their agreement is little test.", "DD-PBE0": {"overlap_of_the_atoms'_spins": 0.99, "shells_with_the_same_sign_of_a": "8 of 8", "same_strongest_shell": true, "mean_change_in_the_largest_principal_value_percent": 1}, "r²SCAN": {"overlap_of_the_atoms'_spins": 0.96, "shells_with_the_same_sign_of_a": "8 of 8", "same_strongest_shell": true, "mean_change_in_the_largest_principal_value_percent": 6}, "PBEsol": {"overlap_of_the_atoms'_spins": 0.93, "shells_with_the_same_sign_of_a": "8 of 8", "same_strongest_shell": true, "mean_change_in_the_largest_principal_value_percent": 23}}, "host_crystal": {"space_group": "C2/m", "primitive_cell_Å": ["0.0000 3.0398 0.0000", "-1.3888 0.0000 5.6410", "6.1283 -1.5199 0.0022"], "supercell_matrix": [[-2, -2, -1], [-4, 1, 0], [1, -1, -2]], "nearest_image_Å": 12.6}, "run_times": ["a rough start in PBEsol or PBEsol+U, an HSE06 relaxation, and the couplings in HSE06 and then in the three other methods, in VASP (170 atoms): 10,083 s on 32 vCPUs (Intel Xeon)."]}